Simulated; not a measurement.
{"material": "amorphous As₃₅Te₆₅", "family": "infrared chalcogenide glasses", "design": {"base": "Te", "second": "As", "second_percent": 35, "third": null, "third_percent": 0, "fourth": null, "fourth_percent": 0}, "nominal_atomic_percent": {"As": 35.0, "Te": 65.0}, "method": "One cell of this glass. A learned potential (a NEP) made a melt of about 99 atoms at 1400 K. The DFT code then cooled it on r²SCAN+rVV10's own forces, from 1200 to 300 K at 14 K/ps under 0.3 GPa, at Γ, with large-core PAW datasets, a cutoff of 300 eV, a smearing of 0.15 eV, steps of 12 fs and a loose convergence of the electrons. It then relaxed the atoms and the volume at 0 K, with its usual datasets. One cell's values scatter about the glass's. The load was chosen to bring six trial glasses near their measured densities when a learned potential cooled them. So fast a quench leaves more disorder than a real glass has, and the composition may really crystallise or unmix. The DFT code calculated the cells in r²SCAN+rVV10 at Γ, without spin. A cell counts as relaxed if no force is over 0.15 eV/Å. A learned potential proposes how the ions follow a strain or a field, and directions in which it slides are pinned. That can leave one cell's modulus a fifth too high. The moduli are Voigt's averages, an upper bound. Neighbours are counted within 0.4 Å of the sum of their covalent radii but not across four-membered rings, and their means are over the atoms. The mean bond length averages each kind of bond's median. The formation energy is from the elements' crystals, in the same build and at the same cutoff but on their own k-meshes, with no correction. The electrons' responses are plain r²SCAN's. ε∞ and the Born charges are by perturbation theory, on a shifted 2×2×2 mesh. The spectrum is the DFT code's, of independent electrons on a 2×2×2 mesh, with the empty bands raised by HSE06's shift. Tauc's line is fitted where α is 100,000 to 400,000 per cm. The index is at 1550 nm, from that spectrum alone. The index leaves out the defects' absorption, below the Tauc gap or under 0.25 eV in r²SCAN. From that cut up to the foot of the range of Tauc's fit, or to 0.2 eV above the cut if that is higher, ε₂ is capped by a curve of Tauc's form, (1 − cut/E)², which is scaled to meet the spectrum there, so that ε₂ falls to zero with no step. That shape is a choice. The cut, and the share of ε₂ that the cap keeps, are the whole glass's. A nearly gapless cell's index can be a fifth from the others'. In plain r²SCAN this cell's gap is 0.67 eV at Γ, but 0.45 eV on the spectrum's mesh, so a gap at Γ overstates its band gap.", "check_against_measurements": "None of these values has been checked against measurements.", "atoms_in_the_cell": {"As": 34, "Te": 64}, "density_g_per_cm3": 5.341, "youngs_modulus_gpa": null, "mean_coordination": 2.388, "mean_bond_length_angstrom": 2.667, "formation_energy_ev_per_atom": 0.114, "static_dielectric_constant": 21.275, "refractive_index": 4.096, "tauc_gap_ev": 0.815, "bulk_modulus_gpa": null, "shear_modulus_gpa": null, "electronic_dielectric_constant": 15.244, "hse06_gap_between_levels_at_gamma_ev": 0.929, "failures": [], "structure_relaxed_by_dft": {"cubic_cell_side_angstrom": 14.934, "positions_angstrom": {"As": [[12.797, 5.604, 12.419], [12.307, 4.543, 10.228], [7.876, 3.757, 13.955], [11.631, 0.945, 1.461], [3.677, 2.107, 6.219], [3.713, 2.496, 2.77], [1.975, 5.221, 6.418], [3.573, 7.277, 9.977], [12.832, 14.872, 10.906], [8.456, 11.049, 12.842], [12.291, 3.461, 3.996], [8.62, 0.616, 10.174], [14.924, 1.077, 13.822], [7.86, 5.735, 2.1], [7.007, 14.31, 11.631], [8.485, 3.78, 3.452], [12.198, 1.119, 7.17], [0.496, 12.546, 0.311], [2.528, 3.244, 9.767], [14.88, 8.588, 1.685], [14.286, 4.756, 3.166], [2.028, 1.754, 4.444], [13.365, 14.479, 5.644], [1.919, 3.134, 1.165], [13.94, 11.037, 10.014], [6.586, 8.126, 7.962], [9.196, 14.008, 6.585], [13.552, 12.123, 1.926], [1.077, 14.926, 0.906], [0.643, 6.726, 14.461], [10.896, 9.129, 10.935], [10.162, 1.205, 5.774], [13.778, 13.992, 13.067], [8.023, 12.711, 14.659]], "Te": [[11.362, 12.777, 5.513], [14.268, 2.028, 10.406], [9.146, 11.662, 1.872], [3.361, 13.143, 10.233], [3.368, 14.788, 14.508], [9.708, 6.056, 7.474], [5.623, 11.722, 4.66], [11.107, 8.775, 4.667], [6.764, 0.776, 7.794], [6.012, 9.063, 14.639], [13.287, 3.356, 6.406], [5.615, 11.858, 0.164], [3.097, 11.276, 12.198], [8.732, 8.999, 14.443], [9.029, 14.209, 3.135], [13.029, 2.573, 14.871], [5.292, 9.292, 9.92], [9.961, 13.554, 9.115], [0.277, 10.58, 3.602], [2.821, 8.16, 13.783], [11.911, 6.894, 8.918], [2.363, 5.701, 1.276], [8.716, 2.8, 7.328], [13.442, 9.833, 5.707], [6.312, 3.578, 10.981], [10.424, 5.364, 4.289], [0.908, 5.141, 8.879], [4.165, 6.183, 12.344], [13.114, 10.002, 0.332], [0.804, 9.921, 8.425], [5.812, 8.994, 3.987], [8.946, 10.389, 5.32], [8.203, 1.213, 14.603], [10.262, 1.583, 12.017], [14.899, 6.373, 5.15], [13.676, 0.522, 3.167], [1.715, 12.882, 6.16], [4.12, 11.448, 6.902], [3.181, 8.368, 4.035], [6.663, 4.15, 5.344], [2.419, 14.112, 3.827], [11.773, 10.306, 8.729], [9.725, 5.11, 0.345], [10.983, 11.447, 12.359], [6.881, 0.701, 2.113], [2.101, 1.2, 8.097], [14.552, 13.514, 9.422], [3.062, 7.631, 6.742], [12.946, 6.819, 2.185], [13.207, 8.201, 11.826], [2.381, 11.087, 1.412], [5.041, 1.152, 11.446], [4.305, 4.867, 3.796], [3.445, 2.593, 13.973], [5.399, 0.239, 5.477], [5.981, 4.518, 0.675], [1.711, 9.04, 10.959], [6.072, 12.832, 9.606], [0.412, 4.897, 12.569], [7.884, 6.479, 9.556], [11.774, 13.738, 14.807], [4.747, 4.351, 8.784], [8.312, 10.106, 8.004], [9.923, 4.251, 11.337]]}}, "notes_on_the_results": {"why_null": "Values of youngs_modulus_gpa, bulk_modulus_gpa and shear_modulus_gpa that aren't known to be sound are left out."}, "run_times": ["melt and quench on a learned NEP in LAMMPS, and an anneal on PET-MAD-S 1.6, of which only 4 hot melts are used here, 6 runs (97 to 102 atoms): 1,235 to 1,303 s each on 4 vCPUs (AMD EPYC).", "r²SCAN+rVV10 dynamics in the DFT code, for one of a quench's four stages, 16 runs (97 to 102 atoms): 158 to 215 s each on one H100.", "r²SCAN+rVV10 relaxation, 4 runs (97 to 102 atoms): 115 to 638 s each on 8 vCPUs (AMD EPYC, Intel Xeon).", "r²SCAN optical spectrum and HSE06 levels in the DFT code, 4 runs (97 to 102 atoms): 138 to 212 s each on 16 vCPUs (AMD EPYC, Intel Xeon).", "r²SCAN+rVV10 elastic constants in the DFT code, with the ions' moves proposed by the learned potential PET-MAD-S 1.6, 4 runs (97 to 102 atoms): 270 to 950 s each on 16 vCPUs (AMD EPYC, Intel Xeon).", "r²SCAN response to a field in the DFT code, 4 runs (97 to 102 atoms): 24 to 45 s each on one H100.", "r²SCAN+rVV10 force constants in the DFT code, along moves proposed by the learned potential PET-MAD-S 1.6, 4 runs (97 to 102 atoms): 157 to 196 s each on 16 vCPUs (AMD EPYC)."]}